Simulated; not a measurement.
{"formula": "BeSiAsP", "space_group": "Cc", "property": "vacancy", "of": {"defect": "P vacancy", "charge": 0}, "method": {"name": "r²SCAN supercell, relaxed in a fixed cell", "program": "dft", "known_error": "In 25 pure metals the vacancy's energy was 0.3 eV from the measured one on average and up to 1.1 eV off, and five vacancies other than O's in compounds with a gap were 0.2 to 1.1 eV too low; no alloy or metallic compound was checked, and of magnetic compounds only two oxides, whose O vacancies were 0.3 and 0.9 eV too high."}, "notes": ["It is in a supercell of 64 atoms that repeats every 10.5 Å.", "In the compound the chemical potential of P is at most its element's, and wherever it is lower, the vacancy costs less by as much.", "Only the neutral defect was calculated, though in a crystal with a gap a charged one may cost less.", "The remaining notes are on the crystal's structure and ground state.", "The gap in r²SCAN is typically 20 to 30% too narrow, by our tests."], "values": {"formation_energy_with_its_atom_put_in_its_element_eV": 3.71, "the_same_with_no_atom_moved_eV": 4.13, "element_as": "black P (space group Cmce; measured enthalpies usually start from red P or else from white P, which lies higher)", "change_of_net_moment_muB": 1.0}, "structure": {"cell": {"a": 7.39, "b": 7.39, "c": 6.372, "beta": 125.22}, "sites": [["Be", "4a", 0, 0.133, 0], ["Si", "4a", 0.0134, 0.3807, 0.4999], ["As", "4a", 0.1241, 0.1164, 0.7501], ["P", "4a", 0.1392, 0.3685, 0.2499]], "relaxed_in": "r²SCAN", "starting_structure": "a calculated one from the Open Quantum Materials Database"}, "ground_state": {"method": "r²SCAN", "program": "dft", "energy_above_hull_meV_per_atom": 4, "magnetic_order": "none"}, "notes_on_the_results": {"notes": ["Relaxing moves the nearest atoms: 2 Be by 0.32 Å outwards; 2 Si by 0.23 Å inwards.", "The crystal's gap in r²SCAN is 1.35 eV, and the vacancy leaves 1.0 electrons in it, about 0.6 eV above the valence band.", "A learned potential (PET-OMat) gave DFT its first guess, and found no other low minimum by pushing the atoms around this vacancy. From the undistorted crystal, DFT reached the same energy."]}, "run_times": {"this_property": ["The learned potential PET-OMat, relaxations of a supercell with a vacancy (63 atoms, 1 defect position): 25 s on 16 vCPUs (Intel Xeon).", "r²SCAN relaxation in a fixed cell, 5 runs (9 k-points): from 26 s (63 atoms, 5 steps) to 47 s (63 atoms, spin-polarised, 5 steps) on 16 vCPUs (AMD EPYC), summing to 3.0 min.", "r²SCAN single point, 6 runs (63 atoms, spin-polarised): from 29 s (9 k-points) to 58 s (16 k-points) on 16 vCPUs (AMD EPYC), summing to 3.8 min.", "r²SCAN single point, 2 runs (8 atoms): 8 s (72 k-points) and 11 s (128 k-points) on 4 vCPUs (AMD EPYC).", "Together these used 2.0 vCPU-hours.", "Its runs, timed or not, include those on the perfect crystal, but not any shared ones behind its element's energy."]}}